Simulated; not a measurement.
{"material": "amorphous SiO₂/largely crystalline HfO₂ with an oxide layer of 50% Be and 50% Mg", "family": "dipole layers between amorphous silica and largely crystalline hafnia", "design": {"dopant": "Mg", "codopant": "Be", "share": 50}, "added_cations_1e14_per_cm2": {"Be": 3.63, "Mg": 3.63}, "method": "Learned potentials made this structure. NEP89 quenched the two films, and PET-MAD relaxed them, and then, with every mass set to 25 u, melted the middle of the stack at 5000 K, held it at 3200 K for 4.5 ps, cooled it to 1400 K in 9 ps and then to 100 K, and relaxed it. r²SCAN at 500 eV (PAW, Γ point, dipole correction) then relaxed it for up to 12 steps, towards 0.12 eV/Å. Atoms tagged 0 stayed where the potentials put them, and those tagged 2 moved as one body. The undoped stacks' and crystalline oxides' values were calculated beforehand in the DFT code, with the same PAW files. A threshold shift is the vacuum step of a blank, which is the same stack with a layer of HfO₂, less this stack's.", "check_against_measurements": "This method missed its check: for six elements, differences between mean shifts were 0.32 V off, where 0.25 was allowed and predicting no change gives 0.44. That supports a large change's direction, and not its size. The other quantities are unchecked. No measured shift was compared for Be.", "limits": "There is no silicon channel, gate metal or fixed charge, and the layer was put at the interface by hand. The potentials have no explicit long-range electrostatics. PET-MAD's energies favour large dipoles more than r²SCAN's do, so it probably exaggerates differences between layers. The slab's free faces can set its gap. The melt's height is fixed by an assumed volume for each oxide, which the added thickness mostly repeats.", "note": "This is one small glass. Its step scatters from glass to glass by 0.6 to 1.2 V, depending on the layer, so only the mean of many is a prediction. A state's shares are as the DFT code divides it among the atoms, and another division would give other shares.", "zero_of_the_shifts": "The blank only adds HfO₂ to HfO₂, which should shift nothing, yet its vacuum step lies 0.26 ± 0.05 V from that of the stack with no layer, for an unknown cause. So the zero of these shifts is unsure by about that much, and those from the blank were mostly more negative than the measured ones. This layer's mean shift is negative from the blank and positive from the stack with no layer, so the calculation doesn't show which way it moves a threshold.", "threshold_shift_of_all_cells_V": {"mean": -0.134, "standard_error": 0.073, "cells": 125, "mean_from_the_stack_with_no_layer": 0.137}, "r2SCAN": {"vacuum_step_hafnia_less_silica_eV": -0.987, "slab_gap_eV": 4.115, "highest_filled_state_shares": {"O": 0.95, "Si": 0.0, "Hf": 0.05, "Mg": 0.0, "Be": 0.0}, "lowest_empty_state_shares": {"O": 0.45, "Si": 0.0, "Hf": 0.53, "Mg": 0.01, "Be": 0.0}, "threshold_shift_V": 0.022, "largest_force_left_eV_per_angstrom": 0.08, "dopants": {"Be": {"effective_coordination_number": 3.4, "oxygen_bond_angstrom": 1.592, "share_of_its_oxygens_on_Si": 0.54, "share_of_its_oxygens_on_Hf": 0.54}, "Mg": {"effective_coordination_number": 4.7, "oxygen_bond_angstrom": 2.07, "share_of_its_oxygens_on_Si": 0.53, "share_of_its_oxygens_on_Hf": 0.74}}, "Si_O_Si_bridges": 40, "oxygens_on_one_Si": 16, "O_O_bonds": 0}, "HSE06_on_that_structure": {"vacuum_step_hafnia_less_silica_eV": -1.096, "slab_gap_eV": 5.201}, "structure_from_the_learned_potentials": {"cell_angstrom": [10.5, 10.5, 28.0], "elements": "O Si Si Si O O O Si O O O O O O O Si O O Si Si O O Si O O Si O O Si O Si O Si O Si O O O Si O O O O O Si Si O O O Si O O O O Si O O Si O O O O O Si O Si O Si Si Si O O O O Hf O O O Hf Hf O Hf O Hf Hf O O Hf O O O O Hf O O O O Hf Hf O O O Hf O O Hf O O O O Hf O Hf Hf O O Hf Hf Hf O O O O O O O O O Hf O O Hf Hf Hf Hf O O O O Hf O O O O Mg O Be Be Be O Be O Mg O O O O Mg O Mg", "tags": "0001010110010101001110110111000101111000000100001001010101111010110001011212121111122222121211121222222211212221121212112122121111212212112221111111111111111111", "positions_angstrom": [[7.743, 0.365, 5.718], [9.655, 6.299, 8.336], [7.18, 1.645, 6.593], [8.371, 7.058, 11.12], [1.966, 5.513, 5.92], [2.808, 3.801, 9.895], [10.245, 7.582, 7.552], [2.475, 9.369, 10.506], [1.703, 0.192, 11.04], [6.762, 8.245, 5.523], [7.498, 1.3, 8.171], [9.654, 0.498, 10.516], [8.402, 5.485, 7.686], [2.541, 2.275, 17.689], [0.429, 5.288, 8.258], [7.864, 5.811, 13.854], [3.124, 0.401, 6.944], [3.268, 7.054, 7.682], [8.499, 10.134, 11.237], [2.19, 3.35, 11.292], [6.793, 7.023, 10.801], [9.973, 4.476, 5.966], [5.377, 6.3, 11.153], [6.219, 9.388, 16.717], [5.882, 6.712, 7.511], [2.087, 5.216, 13.546], [8.841, 8.574, 11.461], [7.188, 10.16, 10.284], [1.796, 0.036, 7.814], [5.55, 1.588, 6.394], [4.544, 6.226, 8.269], [3.987, 9.489, 11.103], [3.195, 3.532, 8.361], [9.265, 6.599, 9.867], [1.477, 8.189, 13.004], [8.346, 4.394, 14.506], [2.73, 8.908, 13.768], [1.057, 1.199, 8.709], [6.973, 10.341, 8.72], [4.412, 6.795, 5.384], [4.245, 4.676, 7.886], [9.366, 8.758, 5.532], [4.045, 2.17, 8.469], [5.405, 4.776, 11.601], [7.913, 9.271, 6.112], [8.308, 4.665, 6.289], [7.144, 5.593, 5.485], [2.264, 9.379, 8.86], [3.162, 2.462, 12.295], [2.872, 6.86, 6.104], [5.365, 10.351, 8.362], [4.502, 6.529, 9.834], [7.734, 9.245, 7.761], [6.818, 5.878, 16.912], [6.051, 6.814, 5.899], [0.793, 2.574, 10.992], [7.751, 3.126, 6.263], [4.017, 2.124, 13.634], [6.825, 0.927, 14.908], [8.088, 0.316, 12.649], [1.455, 4.197, 14.609], [1.903, 3.441, 7.349], [8.552, 6.071, 12.406], [0.908, 4.65, 6.826], [1.881, 4.736, 12.039], [7.57, 10.234, 14.101], [0.64, 10.018, 6.843], [0.274, 8.526, 6.352], [4.538, 0.976, 7.511], [0.631, 1.129, 10.29], [1.712, 7.989, 5.714], [4.446, 0.547, 13.865], [1.148, 4.148, 18.937], [2.319, 5.864, 20.795], [4.191, 2.859, 18.617], [10.292, 2.369, 20.588], [3.336, 10.128, 16.761], [2.32, 9.364, 20.798], [5.448, 5.967, 18.354], [0.933, 5.965, 18.093], [4.074, 4.552, 17.648], [8.55, 4.707, 16.638], [8.966, 8.796, 17.595], [3.786, 9.363, 22.195], [6.45, 0.62, 21.093], [7.565, 2.371, 20.796], [5.038, 5.869, 20.611], [6.45, 7.618, 21.094], [1.301, 0.54, 18.97], [5.081, 0.617, 22.568], [7.397, 3.02, 16.516], [7.896, 4.12, 22.612], [7.284, 9.337, 18.428], [6.566, 0.604, 19.035], [8.223, 6.989, 14.886], [7.563, 9.37, 20.798], [3.7, 5.226, 14.013], [3.786, 2.363, 22.195], [9.042, 2.368, 22.176], [10.335, 7.618, 22.543], [7.894, 0.621, 22.611], [10.291, 5.867, 20.588], [3.785, 5.863, 22.193], [5.037, 9.369, 20.612], [9.876, 6.177, 16.983], [4.532, 9.116, 12.967], [2.638, 7.613, 22.611], [1.004, 8.602, 16.487], [2.638, 4.113, 22.611], [5.081, 7.615, 22.568], [1.206, 0.613, 21.076], [6.44, 9.089, 13.839], [0.238, 9.486, 18.127], [1.206, 4.113, 21.073], [0.187, 1.147, 13.893], [2.637, 0.613, 22.616], [1.02, 2.218, 15.207], [9.042, 5.867, 22.176], [3.012, 8.002, 16.299], [4.204, 7.368, 17.708], [10.336, 4.115, 22.544], [10.316, 3.251, 16.451], [10.333, 0.618, 22.544], [5.081, 4.117, 22.569], [6.57, 7.612, 19.017], [5.038, 2.37, 20.612], [5.227, 1.835, 17.308], [4.574, 7.624, 14.971], [5.072, 0.382, 16.018], [1.098, 7.769, 18.939], [2.32, 2.362, 20.797], [7.487, 2.34, 18.344], [1.205, 7.614, 21.073], [9.042, 9.368, 22.176], [0.163, 2.37, 18.285], [7.565, 5.869, 20.796], [2.188, 6.119, 16.567], [0.82, 0.8, 16.678], [7.896, 7.618, 22.61], [6.45, 4.119, 21.094], [10.291, 9.368, 20.588], [1.741, 8.166, 11.381], [6.15, 3.933, 18.999], [8.928, 3.75, 18.472], [9.752, 8.032, 15.582], [9.089, 1.027, 18.318], [10.167, 10.228, 14.057], [5.344, 4.482, 13.081], [4.736, 6.468, 13.9], [5.384, 3.035, 13.678], [2.235, 0.741, 17.444], [0.158, 8.861, 13.575], [3.106, 4.421, 15.914], [1.444, 6.686, 13.637], [8.887, 9.804, 14.912], [3.188, 2.371, 15.028], [4.695, 7.149, 12.408], [7.118, 2.814, 14.633], [6.204, 5.664, 13.883], [6.472, 7.611, 15.657]]}, "structure_after_r2SCAN": {"cell_angstrom": [10.5, 10.5, 28.0], "elements": "O Si Si Si O O O Si O O O O O O O Si O O Si Si O O Si O O Si O O Si O Si O Si O Si O O O Si O O O O O Si Si O O O Si O O O O Si O O Si O O O O O Si O Si O Si Si Si O O O O Hf O O O Hf Hf O Hf O Hf Hf O O Hf O O O O Hf O O O O Hf Hf O O O Hf O O Hf O O O O Hf O Hf Hf O O Hf Hf Hf O O O O O O O O O Hf O O Hf Hf Hf Hf O O O O Hf O O O O Mg O Be Be Be O Be O Mg O O O O Mg O Mg", "tags": "0001010110010101001110110111000101111000000100001001010101111010110001011212121111122222121211121222222211212221121212112122121111212212112221111111111111111111", "positions_angstrom": [[7.743, 0.365, 5.718], [9.655, 6.299, 8.336], [7.18, 1.645, 6.593], [8.416, 7.19, 11.066], [1.966, 5.513, 5.92], [2.83, 3.862, 9.88], [10.245, 7.582, 7.552], [2.514, 9.43, 10.498], [1.743, 0.258, 11.031], [6.762, 8.245, 5.523], [7.498, 1.3, 8.171], [9.682, 0.61, 10.466], [8.402, 5.485, 7.686], [2.786, 2.524, 17.581], [0.429, 5.288, 8.258], [7.967, 6.002, 13.804], [3.124, 0.401, 6.944], [3.268, 7.054, 7.682], [8.552, 10.238, 11.197], [2.228, 3.448, 11.29], [6.846, 7.191, 10.712], [9.973, 4.476, 5.966], [5.456, 6.438, 11.104], [6.39, 9.62, 16.632], [5.882, 6.712, 7.511], [2.207, 5.367, 13.518], [8.936, 8.687, 11.397], [7.21, 10.216, 10.285], [1.796, 0.036, 7.814], [5.55, 1.588, 6.394], [4.544, 6.226, 8.269], [4.028, 9.578, 11.075], [3.195, 3.532, 8.361], [9.299, 6.646, 9.848], [1.55, 8.325, 12.997], [8.505, 4.595, 14.427], [2.809, 9.07, 13.727], [1.057, 1.199, 8.709], [6.973, 10.341, 8.72], [4.412, 6.795, 5.384], [4.245, 4.676, 7.886], [9.366, 8.758, 5.532], [4.045, 2.17, 8.469], [5.541, 4.919, 11.558], [7.913, 9.271, 6.112], [8.308, 4.665, 6.289], [7.144, 5.593, 5.485], [2.264, 9.379, 8.86], [3.247, 2.587, 12.262], [2.872, 6.86, 6.104], [5.365, 10.351, 8.362], [4.52, 6.593, 9.815], [7.734, 9.245, 7.761], [7.031, 6.076, 16.804], [6.051, 6.814, 5.899], [0.846, 2.648, 10.99], [7.751, 3.126, 6.263], [4.16, 2.274, 13.565], [6.944, 1.129, 14.82], [8.192, 0.449, 12.599], [1.613, 4.357, 14.602], [1.903, 3.441, 7.349], [8.604, 6.214, 12.339], [0.908, 4.65, 6.826], [1.938, 4.844, 12.028], [7.674, 10.402, 14.056], [0.64, 10.018, 6.843], [0.274, 8.526, 6.352], [4.538, 0.976, 7.511], [0.673, 1.201, 10.293], [1.712, 7.989, 5.714], [4.584, 0.698, 13.766], [1.453, 4.407, 18.836], [2.677, 6.128, 20.68], [4.438, 3.086, 18.544], [10.65, 2.633, 20.473], [3.524, 10.33, 16.717], [2.678, 9.629, 20.683], [5.7, 6.191, 18.269], [1.059, 6.23, 18.072], [4.32, 4.771, 17.59], [8.772, 4.921, 16.533], [9.191, 9.038, 17.544], [4.143, 9.628, 22.08], [6.808, 0.885, 20.978], [7.923, 2.636, 20.681], [5.395, 6.134, 20.496], [6.808, 7.882, 20.978], [1.617, 0.786, 18.87], [5.438, 0.882, 22.453], [7.668, 3.19, 16.424], [8.254, 4.385, 22.497], [7.486, 9.566, 18.31], [6.865, 0.856, 18.929], [8.345, 7.202, 14.798], [7.92, 9.634, 20.683], [3.818, 5.391, 13.96], [4.143, 2.627, 22.08], [9.4, 2.633, 22.061], [10.692, 7.883, 22.428], [8.252, 0.886, 22.496], [10.649, 6.132, 20.473], [4.142, 6.128, 22.078], [5.395, 9.633, 20.497], [10.062, 6.419, 16.863], [4.616, 9.256, 12.938], [2.995, 7.877, 22.496], [1.166, 8.818, 16.391], [2.995, 4.378, 22.496], [5.439, 7.879, 22.453], [1.564, 0.878, 20.961], [6.55, 9.252, 13.799], [0.462, 9.777, 18.02], [1.563, 4.378, 20.958], [0.276, 1.304, 13.843], [2.995, 0.877, 22.501], [1.184, 2.363, 15.11], [9.4, 6.132, 22.06], [3.167, 8.197, 16.267], [4.471, 7.58, 17.591], [10.694, 4.38, 22.429], [10.525, 3.431, 16.363], [10.691, 0.882, 22.429], [5.439, 4.381, 22.454], [6.853, 7.827, 18.909], [5.396, 2.635, 20.497], [5.452, 2.05, 17.236], [4.676, 7.816, 14.877], [5.226, 0.61, 15.954], [1.397, 8.046, 18.827], [2.678, 2.626, 20.682], [7.786, 2.578, 18.259], [1.563, 7.879, 20.958], [9.399, 9.632, 22.061], [0.457, 2.628, 18.199], [7.922, 6.133, 20.681], [2.359, 6.326, 16.573], [1.068, 0.994, 16.599], [8.253, 7.882, 22.495], [6.808, 4.384, 20.979], [10.648, 9.632, 20.473], [1.786, 8.241, 11.376], [6.444, 4.172, 18.889], [9.201, 4.024, 18.38], [9.89, 8.212, 15.556], [9.408, 1.279, 18.246], [10.258, 10.389, 14.028], [5.485, 4.641, 13.034], [4.84, 6.628, 13.845], [5.518, 3.192, 13.608], [2.48, 0.974, 17.376], [0.233, 9.011, 13.555], [3.23, 4.594, 15.927], [1.545, 6.826, 13.634], [8.981, 9.997, 14.891], [3.358, 2.505, 14.97], [4.796, 7.288, 12.358], [7.29, 3.005, 14.552], [6.313, 5.826, 13.855], [6.586, 7.818, 15.569]]}, "run_times": ["melt and quench of 2 cells with the learned potential PET-MAD, 64 runs (160 atoms): 2,148 to 7,943 s each on 4 vCPUs (AMD EPYC, Intel Xeon).", "r²SCAN relaxation, 126 runs (160 atoms): 101 to 791 s each on 16 vCPUs (AMD EPYC, Intel Xeon).", "HSE06 single point, 4 runs (160 atoms): 426 to 880 s each on 16 vCPUs (AMD EPYC, Intel Xeon)."]}